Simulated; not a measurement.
{"formula": "Ge3N4", "space_group": "Fd-3m", "property": "the elastic constants, and the bulk, shear and Young's moduli", "method": {"name": "small strains, starting from the crystal as relaxed in LDA", "program": "our DFT code", "run_in": "LDA", "as_run": ["Our DFT code strained the relaxed crystal, in LDA."], "in_general": "The cell is strained slightly along each independent direction, its atoms are relaxed, and the elastic constants are read from the stresses, in the ground state's own method and magnetic order. The moduli are Hill's means for a dense polycrystal at 0 K. They say how a perfect crystal gives at first, and nothing of when it yields or breaks. Our DFT code, VASP or ABINIT gives the forces and stresses, and our own scripts fit the constants to them. Outside our DFT code they also relax the atoms, and they correct VASP's stress for its cutoff."}, "notes": ["Our DFT code strained the relaxed crystal, in LDA."], "structure": {"origin_choice": 2, "cell": {"a": 8.165}, "sites": [["Ge", "8a", 0.125, 0.125, 0.125], ["Ge", "16d", 0.5, 0.5, 0.5], ["N", "32e", 0.258, 0.258, 0.258]], "relaxed_in": "LDA", "starting_structure": "a calculated one from the Materials Project"}, "values": {"bulk_modulus_in_GPa": 249, "shear_modulus_in_GPa": 177, "Young's_modulus_in_GPa": 429}, "notes_on_the_results": {"notes": ["Elastic constants in GPa (atoms relaxed under strains of about 1%): C₁₁ = 403, C₁₂ = 172, C₄₄ = 235.", "A polycrystal, by Hill's mean: bulk modulus 249 GPa, shear modulus 177 GPa, Young's modulus 429 GPa, Poisson's ratio 0.21."]}, "run_times": {"this_calculation": ["Our DFT code, LDA relaxation in a fixed cell for the elastic constants, 2 runs (14 atoms, 5×5×5 k-mesh): 30 s (4 steps) and 36 s (5 steps) on 4 vCPUs (AMD EPYC)."]}}